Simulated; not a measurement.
{"formula": "Y5Tl4In", "space_group": "P4/mmm", "property": "Bader charges", "method": {"name": "r²SCAN, with Bader's analysis of the density", "program": "our DFT code", "known_error": "In our tests on over 100 crystals, our DFT code's and VASP's mean charges of an element differed by 0.01 e in the median, and by about 0.3 e at most, in perchlorates, where our DFT code's match a calculation with all the electrons."}, "notes": ["A Bader charge is not an oxidation state: in a salt it's usually smaller, and in an alloy it also counts how the atoms share the space.", "Our own script averages the atoms' charges, and gives any maximum of the density on a bond between two like atoms of a non-metal or metalloid to those atoms.", "Electrons between the atoms, as in an electride, count as an atom's unless the density has a maximum there.", "The values leave out spin–orbit coupling."], "caution": "The crystal's structure or ground state is in some doubt; see the notes after the results.", "values": {"mean_charges_e": {"Y": 1.46, "Tl": -1.46, "In": -1.43}, "mean_basin_volumes_Å3": {"Y": 18.6, "Tl": 35.5, "In": 34.8}}, "structure": {"cell": {"a": 3.778, "c": 18.88}, "sites": [["Y", "1a", 0, 0, 0], ["Y", "2g", 0, 0, 0.2008], ["Y", "2g", 0, 0, 0.401], ["Tl", "2h", 0.5, 0.5, 0.1004], ["Tl", "2h", 0.5, 0.5, 0.3009], ["In", "1d", 0.5, 0.5, 0.5]], "relaxed_in": "r²SCAN", "starting_structure": "a calculated one from the Alexandria database"}, "ground_state": {"method": "r²SCAN", "program": "our DFT code", "energy_above_hull_meV_per_atom": 30, "magnetic_order": "ferrimagnetic", "kind_of_order_is_decided_in_this_method": false}, "notes_on_the_results": {"notes": ["The remaining notes are on the crystal's structure and ground state.", "Started from a learned potential's guess instead, DFT relaxes the crystal into another form, with space group P4/mmm and 26.81 Å³ per atom, which is 5 meV per atom lower, and which the energy above the hull doesn't count.", "The magnetic order is undecided, since the lowest states are too close to rank with confidence. DFT often gives a metal weak moments that the real one lacks, so this one's may not be real."]}, "run_times": {"this_property": ["Our DFT code, r²SCAN single point with Bader charges (10 atoms, 507 k-points, spin-polarised): 26 s on 16 vCPUs (Intel Xeon)."]}}